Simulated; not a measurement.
{"material": "amorphous Zn₀.₆Ba₀.₄O₁ on GaN", "family": "amorphous insulators on GaN and silicon carbide", "design": {"channel": "GaN", "host": "Zn", "guest": "Ba", "share": 0.4, "nitrogen": 0}, "what": "one cell of amorphous Zn₀.₆Ba₀.₄O₁", "formula": "Ba23Zn34O57", "method": "Quenched from the melt with the learned potential PET-MAD, which also gave the vibrations, and relaxed with its cell in r²SCAN (our DFT code). The gap with vibrations is from one snapshot, so its difference from the gap at rest is noisy. A gap is at Γ. It passes over one filled level for every 20 anions, and up to as many empty ones that are spread over fewer than ten atoms. The optical permittivity is from r²SCAN in VASP.", "check_against_measurements": {"summary": "Barriers for holes were compared with 18 photoemission values from three groups, mostly of simple oxides on GaN. A change of insulator within one group's values was 0.63 eV off, against 1.03 eV for predicting no change, but among the metal oxides alone it was hardly better than predicting no change. Barriers for electrons failed the same check (1.6 eV off, no better than no change), and oxynitrides, the interface's own dipole and the other properties are unchecked.", "properties": {"barrier for holes": {"bar": "missed, with an error in a change of 0.63 eV, where 0.5 was allowed and predicting no change gives 1.03", "least_change_taken_as_resolved": "0.65 eV"}}, "failed": {"barrier for electrons": "an error in a change of 1.63 eV, against a bar of 0.50 and 1.60 for predicting no change"}}, "known_limit": "Against 12 measured cases on GaN and SiC, ten of this method's conduction edges were within about 0.8 eV, as often high as low. MgO's was about 3 eV too low, and that of an oxide of Al and Ti 1.5 eV too high. So a change in the barrier for electrons between insulators was no better than predicting none.", "caveats": ["By our own rule, a cell is partly crystallised if its cations' strongest Bragg peak is over half a perfect crystal's. Glassy ones have 0.15 to 0.4 of it, and some lie between.", "The hybrid's gaps of these glasses can miss those of real films by about 2 eV either way. Silica's is 9.9 eV against a measured 8.9 (Afanas'ev and Stesmans, 2000), and MgO's barriers on GaN are 2.3 eV for holes and 0.1 for electrons, against a measured 1.2 and 2.8 (Supardan and colleagues, 2019)."], "quench_ps": 14.4, "partly_crystallised": false, "density_g_cm3": 5.268, "optical_permittivity_zz": 3.687, "gap_ev": {"r2scan": 2.246, "hse06": 3.318, "dielectric_dependent_pbe0": 4.234, "dielectric_dependent_pbe0_with_vibrations": 4.087}, "cations": {"Ba": {"anions_around": 5.783, "median_bond_angstrom": 2.734}, "Zn": {"anions_around": 3.618, "median_bond_angstrom": 1.961}}, "largest_force_left_ev_angstrom": 0.032, "structure_from_learned_potential": {"lattice_angstrom": [[12.587, 0.0, 0.0], [0.0, 12.587, 0.0], [0.0, 0.0, 12.587]], "sites_fractional": [["Ba", 0.4148, 0.2001, 0.5873], ["O", 0.1145, 0.5046, 0.3086], ["O", 0.9217, 0.0111, 0.8231], ["Zn", 0.164, 0.0472, 0.0542], ["O", 0.8644, 0.9109, 0.3604], ["Zn", 0.5779, 0.1018, 0.26], ["Ba", 0.841, 0.3685, 0.0632], ["Ba", 0.0109, 0.6148, 0.1126], ["O", 0.6681, 0.6926, 0.6342], ["Zn", 0.0135, 0.3989, 0.2652], ["O", 0.64, 0.9791, 0.6481], ["O", 0.6749, 0.4194, 0.7026], ["Zn", 0.4344, 0.3309, 0.3768], ["Zn", 0.5294, 0.3539, 0.1819], ["Zn", 0.0596, 0.629, 0.3907], ["O", 0.2888, 0.8607, 0.5906], ["O", 0.6501, 0.0294, 0.4009], ["Zn", 0.8128, 0.8351, 0.0655], ["Zn", 0.0443, 0.5072, 0.6311], ["O", 0.71, 0.0906, 0.1797], ["Ba", 0.7025, 0.8334, 0.4968], ["Ba", 0.7456, 0.2606, 0.3668], ["O", 0.9813, 0.7087, 0.2884], ["O", 0.3974, 0.0477, 0.4692], ["Ba", 0.342, 0.7874, 0.2824], ["Ba", 0.5367, 0.5781, 0.4282], ["O", 0.473, 0.8162, 0.7318], ["O", 0.0846, 0.6218, 0.8953], ["O", 0.9556, 0.811, 0.0696], ["O", 0.4751, 0.987, 0.2495], ["O", 0.086, 0.2627, 0.2719], ["O", 0.2674, 0.7651, 0.8468], ["Zn", 0.2229, 0.6224, 0.9679], ["O", 0.2358, 0.9369, 0.1313], ["Zn", 0.0396, 0.1003, 0.8683], ["Zn", 0.2851, 0.8252, 0.0405], ["O", 0.0129, 0.0856, 0.1065], ["O", 0.5385, 0.2465, 0.289], ["O", 0.2944, 0.4907, 0.9576], ["Ba", 0.2546, 0.4906, 0.4617], ["Ba", 0.3072, 0.1118, 0.2719], ["O", 0.8622, 0.424, 0.2636], ["Zn", 0.1904, 0.3474, 0.6568], ["O", 0.2041, 0.6982, 0.4206], ["O", 0.2287, 0.6935, 0.101], ["O", 0.4311, 0.7953, 0.0123], ["Zn", 0.5395, 0.6677, 0.7008], ["Ba", 0.548, 0.9558, 0.0566], ["O", 0.7333, 0.6645, 0.3519], ["Zn", 0.1774, 0.7571, 0.5516], ["Ba", 0.6756, 0.4927, 0.882], ["Ba", 0.8192, 0.2663, 0.7268], ["Zn", 0.9192, 0.9955, 0.6767], ["Zn", 0.172, 0.6588, 0.7624], ["O", 0.9949, 0.6202, 0.5363], ["Ba", 0.3294, 0.1543, 0.8938], ["O", 0.736, 0.8341, 0.2037], ["O", 0.4756, 0.3901, 0.5164], ["Zn", 0.6014, 0.2481, 0.9804], ["Ba", 0.0902, 0.1965, 0.4628], ["Ba", 0.0551, 0.8945, 0.2435], ["O", 0.7259, 0.9045, 0.9697], ["Ba", 0.3869, 0.4819, 0.7566], ["O", 0.8882, 0.7059, 0.7671], ["O", 0.5145, 0.6185, 0.8503], ["Zn", 0.6316, 0.7384, 0.2415], ["O", 0.2184, 0.1964, 0.0707], ["O", 0.5042, 0.6758, 0.2392], ["O", 0.2978, 0.2738, 0.4161], ["O", 0.1937, 0.5207, 0.6949], ["O", 0.7346, 0.2626, 0.915], ["O", 0.9937, 0.2328, 0.9172], ["O", 0.9044, 0.1331, 0.3533], ["O", 0.6727, 0.2281, 0.5633], ["O", 0.9254, 0.1068, 0.5785], ["Zn", 0.5038, 0.9662, 0.6997], ["Zn", 0.8456, 0.763, 0.3022], ["O", 0.1689, 0.0057, 0.3892], ["Zn", 0.6201, 0.3752, 0.5681], ["Zn", 0.9615, 0.7474, 0.6338], ["Zn", 0.4284, 0.7493, 0.8684], ["O", 0.8772, 0.8725, 0.6025], ["O", 0.7045, 0.4502, 0.4502], ["Zn", 0.763, 0.9891, 0.2768], ["Zn", 0.7861, 0.5237, 0.3407], ["O", 0.4923, 0.8106, 0.4436], ["O", 0.1068, 0.7724, 0.6814], ["O", 0.9469, 0.4618, 0.7435], ["Zn", 0.4164, 0.7737, 0.5711], ["O", 0.0957, 0.3777, 0.5557], ["Zn", 0.0691, 0.2378, 0.0592], ["Zn", 0.9003, 0.0181, 0.46], ["Ba", 0.1032, 0.4088, 0.8817], ["Ba", 0.7363, 0.8359, 0.7801], ["O", 0.5871, 0.3925, 0.0527], ["O", 0.858, 0.5358, 0.9705], ["Zn", 0.9891, 0.152, 0.2368], ["O", 0.0444, 0.3907, 0.0897], ["Ba", 0.2381, 0.3855, 0.1731], ["O", 0.1593, 0.0187, 0.9016], ["Ba", 0.0431, 0.8379, 0.8846], ["Ba", 0.8026, 0.5544, 0.6078], ["Zn", 0.6609, 0.0843, 0.5453], ["Ba", 0.4516, 0.5817, 0.07], ["O", 0.4225, 0.6233, 0.6033], ["O", 0.3757, 0.0228, 0.7435], ["O", 0.2883, 0.2911, 0.7402], ["O", 0.4256, 0.4387, 0.259], ["Ba", 0.8214, 0.0848, 0.9983], ["Zn", 0.5006, 0.9588, 0.402], ["O", 0.5033, 0.1437, 0.9926], ["Zn", 0.9302, 0.5851, 0.8458], ["Zn", 0.304, 0.8848, 0.747], ["Zn", 0.2693, 0.97, 0.4901]]}, "structure_after_r2scan": {"lattice_angstrom": [[12.726, -0.069, 0.087], [-0.069, 12.629, -0.068], [0.087, -0.068, 12.346]], "sites_fractional": [["Ba", 0.4028, 0.1884, 0.5873], ["O", 0.1103, 0.4934, 0.3195], ["O", 0.9253, 0.0032, 0.8357], ["Zn", 0.1608, 0.051, 0.0634], ["O", 0.8736, 0.9036, 0.3631], ["Zn", 0.5893, 0.0984, 0.2555], ["Ba", 0.8419, 0.361, 0.0538], ["Ba", 0.9811, 0.6126, 0.1067], ["O", 0.6771, 0.701, 0.649], ["Zn", 0.0044, 0.4071, 0.2537], ["O", 0.644, 0.9833, 0.652], ["O", 0.6773, 0.4212, 0.701], ["Zn", 0.4348, 0.3285, 0.3782], ["Zn", 0.5339, 0.3465, 0.1806], ["Zn", 0.0569, 0.6261, 0.3902], ["O", 0.292, 0.863, 0.5828], ["O", 0.6513, 0.0284, 0.404], ["Zn", 0.7942, 0.8385, 0.0675], ["Zn", 0.0484, 0.5061, 0.6336], ["O", 0.7293, 0.105, 0.1922], ["Ba", 0.7066, 0.8359, 0.4982], ["Ba", 0.7535, 0.2651, 0.3575], ["O", 0.9696, 0.6957, 0.2916], ["O", 0.3926, 0.0434, 0.4568], ["Ba", 0.3506, 0.797, 0.2621], ["Ba", 0.5355, 0.573, 0.4175], ["O", 0.4674, 0.8188, 0.7347], ["O", 0.0872, 0.6152, 0.8973], ["O", 0.9326, 0.8051, 0.0702], ["O", 0.4879, 0.9831, 0.2414], ["O", 0.0328, 0.2549, 0.2433], ["O", 0.2647, 0.7817, 0.8521], ["Zn", 0.2081, 0.6223, 0.0011], ["O", 0.261, 0.9525, 0.1192], ["Zn", 0.037, 0.1007, 0.8879], ["Zn", 0.2738, 0.8346, 0.018], ["O", 0.0103, 0.0526, 0.1118], ["O", 0.5404, 0.2416, 0.2901], ["O", 0.2835, 0.4982, 0.0007], ["Ba", 0.2504, 0.4948, 0.4616], ["Ba", 0.3237, 0.1089, 0.2591], ["O", 0.855, 0.4362, 0.2512], ["Zn", 0.1881, 0.3423, 0.658], ["O", 0.2021, 0.6994, 0.4118], ["O", 0.1769, 0.7354, 0.0942], ["O", 0.4166, 0.7782, 0.0231], ["Zn", 0.5409, 0.6798, 0.699], ["Ba", 0.5264, 0.953, 0.0411], ["O", 0.7258, 0.6691, 0.3535], ["Zn", 0.1805, 0.756, 0.5482], ["Ba", 0.6709, 0.5007, 0.879], ["Ba", 0.8249, 0.2742, 0.7258], ["Zn", 0.9505, 0.0004, 0.6881], ["Zn", 0.1757, 0.6584, 0.769], ["O", 0.999, 0.6193, 0.5414], ["Ba", 0.3224, 0.1548, 0.8988], ["O", 0.7295, 0.8425, 0.2131], ["O", 0.4752, 0.3793, 0.5261], ["Zn", 0.6001, 0.2447, 0.9761], ["Ba", 0.0912, 0.2016, 0.4411], ["Ba", 0.0666, 0.8723, 0.233], ["O", 0.7079, 0.9069, 0.9718], ["Ba", 0.4015, 0.4766, 0.7242], ["O", 0.8979, 0.7075, 0.7692], ["O", 0.5018, 0.6143, 0.8429], ["Zn", 0.6237, 0.7487, 0.2474], ["O", 0.2116, 0.202, 0.0807], ["O", 0.5029, 0.6749, 0.235], ["O", 0.2924, 0.2784, 0.402], ["O", 0.2003, 0.5226, 0.6932], ["O", 0.7324, 0.2529, 0.9103], ["O", 0.9883, 0.2314, 0.9408], ["O", 0.8926, 0.1166, 0.3693], ["O", 0.6957, 0.2313, 0.56], ["O", 0.9792, 0.0972, 0.5815], ["Zn", 0.509, 0.9652, 0.7043], ["Zn", 0.8418, 0.7658, 0.2968], ["O", 0.1687, 0.0071, 0.3743], ["Zn", 0.624, 0.3705, 0.5649], ["Zn", 0.9708, 0.7502, 0.6345], ["Zn", 0.4186, 0.7419, 0.8704], ["O", 0.8963, 0.8819, 0.6013], ["O", 0.7029, 0.4532, 0.4474], ["Zn", 0.7781, 0.0013, 0.2956], ["Zn", 0.78, 0.5316, 0.3347], ["O", 0.5035, 0.8116, 0.4371], ["O", 0.1155, 0.771, 0.6839], ["O", 0.9488, 0.4559, 0.7429], ["Zn", 0.4175, 0.7778, 0.5609], ["O", 0.0977, 0.3753, 0.5557], ["Zn", 0.064, 0.2453, 0.0827], ["Zn", 0.927, 0.9971, 0.4737], ["Ba", 0.1128, 0.4079, 0.8904], ["Ba", 0.7556, 0.8464, 0.7807], ["O", 0.5913, 0.3909, 0.0494], ["O", 0.8481, 0.5325, 0.9623], ["Zn", 0.9624, 0.1173, 0.2378], ["O", 0.0484, 0.4082, 0.0883], ["Ba", 0.2401, 0.3886, 0.1805], ["O", 0.1588, 0.0224, 0.905], ["Ba", 0.0446, 0.8342, 0.8957], ["Ba", 0.8034, 0.5586, 0.6054], ["Zn", 0.6658, 0.0896, 0.5477], ["Ba", 0.4622, 0.5703, 0.067], ["O", 0.4297, 0.629, 0.5937], ["O", 0.3814, 0.0268, 0.7431], ["O", 0.2855, 0.2918, 0.744], ["O", 0.4341, 0.4372, 0.2602], ["Ba", 0.8154, 0.0809, 0.0015], ["Zn", 0.5064, 0.9598, 0.3999], ["O", 0.4928, 0.1528, 0.0055], ["Zn", 0.9339, 0.5811, 0.8422], ["Zn", 0.3058, 0.8889, 0.7424], ["Zn", 0.2626, 0.966, 0.4771]]}, "run_times": ["r²SCAN and HSE06 on the channel's crystal in our DFT code (4 atoms): 11 s on 16 vCPUs (Intel Xeon).", "melt, quench and vibrations of the glass with PET-MAD, 6 runs (114 atoms): 1,185 to 1,468 s each on 4 vCPUs (AMD EPYC, Intel Xeon).", "r²SCAN relaxation of the glass in our DFT code, 6 runs (114 atoms): 325 to 1,140 s each on 16 vCPUs (Intel Xeon).", "levels of the glass in our DFT code, once with HSE06 and twice with dielectric-dependent PBE0, 6 runs (114 atoms): 638 to 1,813 s each on 16 vCPUs (Intel Xeon).", "melt and quench of the insulator on the channel with PET-MAD, 10 runs (297 atoms): 669 to 1,508 s each on 16 vCPUs (AMD EPYC, Intel Xeon).", "r²SCAN relaxation of the stack in our DFT code, 10 runs (387 atoms): 534 to 1,315 s each on 16 vCPUs (Intel Xeon)."]}